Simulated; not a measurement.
{"series": "Ions by the loss of Br from CBr2IX, in the gas", "what_changes": "the ligand X", "about": "These values are gathered from the members' own records, and the series may have further members that aren't given here. A pair of members is compared in the methods that have both. The methods disagree on it if two put it in opposite orders, each by more than any stated margin, and it's otherwise too close to tell if one is within that margin. Signs are counted likewise. A percentage is null where the mean size is within the margin. Agreement between methods doesn't show that they're right.", "quantities": [{"quantity": "the threshold at 0 K of dissociative attachment, with the electron on what is lost, in eV", "methods_and_checks": ["A threshold is the least energy that an electron has to bring for the parts at rest, with no barrier or resonance calculated, and a negative one means that the step gives out energy. Single points in PySCF, in a triple-zeta basis with diffuse functions (quadruple zeta for CCSD(T)), on ωB97X-D3(BJ) structures, with a shared spin–orbit shift and, unless the value is vertical, zero-point energy. A member may never have been made. Each ion has the lowest form that any start reached. Other isomers weren't searched for, and may lie lower. Thresholds of attachment aren't checked against measurements."], "members": [{"member": "e⁻ + CFBr2I → CFBrI + Br⁻ (X = F)", "ωB97M-V": -0.78, "PBE0-D3(BJ)": -0.86, "r²SCAN-D4": -0.99, "B2GP-PLYP-D3(BJ)": -0.79, "CCSD(T)": -0.8}, {"member": "e⁻ + CClBr2I → CClBrI + Br⁻ (X = Cl)", "ωB97M-V": -1.04, "PBE0-D3(BJ)": -1.13, "r²SCAN-D4": -1.27, "B2GP-PLYP-D3(BJ)": -1.02, "CCSD(T)": -1.04}], "agreement": {"margin": 0.05, "all methods": {"on_each_member's_sign": {"agree": 2, "disagree": 0}, "on_each_pair's_order": {"agree": 1, "disagree": 0}}, "PBE0-D3(BJ) against ωB97M-V": {"on_each_member's_sign": {"agree": 2, "disagree": 0}, "on_each_pair's_order": {"agree": 1, "disagree": 0}, "mean_difference": -0.085, "mean_absolute_difference_as_percent_of_the_mean_size": 9.3, "mean_absolute_difference_in_changes_between_members_as_percent_of_their_mean_size": 3.8}, "r²SCAN-D4 against ωB97M-V": {"on_each_member's_sign": {"agree": 2, "disagree": 0}, "on_each_pair's_order": {"agree": 1, "disagree": 0}, "mean_difference": -0.22, "mean_absolute_difference_as_percent_of_the_mean_size": 24.2, "mean_absolute_difference_in_changes_between_members_as_percent_of_their_mean_size": 7.7}, "B2GP-PLYP-D3(BJ) against ωB97M-V": {"on_each_member's_sign": {"agree": 2, "disagree": 0}, "on_each_pair's_order": {"agree": 1, "disagree": 0}, "mean_difference": 0.005, "mean_absolute_difference_as_percent_of_the_mean_size": 1.6, "mean_absolute_difference_in_changes_between_members_as_percent_of_their_mean_size": 11.5}, "CCSD(T) against ωB97M-V": {"on_each_member's_sign": {"agree": 2, "disagree": 0}, "on_each_pair's_order": {"agree": 1, "disagree": 0}, "mean_difference": -0.01, "mean_absolute_difference_as_percent_of_the_mean_size": 1.1, "mean_absolute_difference_in_changes_between_members_as_percent_of_their_mean_size": 7.7}}}, {"quantity": "the threshold at 0 K of dissociative ionisation, in eV", "methods_and_checks": ["A threshold is the least energy that an electron has to bring for the parts at rest, with no barrier or resonance calculated, and a negative one means that the step gives out energy. Single points in PySCF, in a triple-zeta basis with diffuse functions (quadruple zeta for CCSD(T)), on ωB97X-D3(BJ) structures, with a shared spin–orbit shift and, unless the value is vertical, zero-point energy. A member may never have been made. Each ion has the lowest form that any start reached. Other isomers weren't searched for, and may lie lower. The check that follows covers only the members that are marked as within it. On 16 measured thresholds of dissociative ionisation (of halomethanes, three hydrides and three carbonyls), ωB97M-V is off by a mean of 0.25 eV (2.1%), which passes the limit of 3% that was set beforehand, as do its trends."], "members": [{"member": "e⁻ + CFBr2I → CFBrI⁺ + Br + 2 e⁻ (X = F)", "note": "It's within the check.", "ωB97M-V": 10.23, "PBE0-D3(BJ)": 10.25, "r²SCAN-D4": 10.18, "B2GP-PLYP-D3(BJ)": 10.21, "CCSD(T)": 10.28}, {"member": "e⁻ + CClBr2I → CClBrI⁺ + Br + 2 e⁻ (X = Cl)", "note": "It's within the check.", "ωB97M-V": 9.92, "PBE0-D3(BJ)": 9.89, "r²SCAN-D4": 9.78, "B2GP-PLYP-D3(BJ)": 9.88, "CCSD(T)": 9.97}], "agreement": {"margin": 0.05, "all methods": {"on_each_member's_sign": {"agree": 2, "disagree": 0}, "on_each_pair's_order": {"agree": 1, "disagree": 0}}, "PBE0-D3(BJ) against ωB97M-V": {"on_each_member's_sign": {"agree": 2, "disagree": 0}, "on_each_pair's_order": {"agree": 1, "disagree": 0}, "mean_difference": -0.005, "mean_absolute_difference_as_percent_of_the_mean_size": 0.2, "mean_absolute_difference_in_changes_between_members_as_percent_of_their_mean_size": 16.1}, "r²SCAN-D4 against ωB97M-V": {"on_each_member's_sign": {"agree": 2, "disagree": 0}, "on_each_pair's_order": {"agree": 1, "disagree": 0}, "mean_difference": -0.095, "mean_absolute_difference_as_percent_of_the_mean_size": 0.9, "mean_absolute_difference_in_changes_between_members_as_percent_of_their_mean_size": 29.0}, "B2GP-PLYP-D3(BJ) against ωB97M-V": {"on_each_member's_sign": {"agree": 2, "disagree": 0}, "on_each_pair's_order": {"agree": 1, "disagree": 0}, "mean_difference": -0.03, "mean_absolute_difference_as_percent_of_the_mean_size": 0.3, "mean_absolute_difference_in_changes_between_members_as_percent_of_their_mean_size": 6.5}, "CCSD(T) against ωB97M-V": {"on_each_member's_sign": {"agree": 2, "disagree": 0}, "on_each_pair's_order": {"agree": 1, "disagree": 0}, "mean_difference": 0.05, "mean_absolute_difference_as_percent_of_the_mean_size": 0.5, "mean_absolute_difference_in_changes_between_members_as_percent_of_their_mean_size": 0.0}}}, {"quantity": "the threshold at 0 K of dissociative attachment, with the electron on what remains, in eV", "methods_and_checks": ["A threshold is the least energy that an electron has to bring for the parts at rest, with no barrier or resonance calculated, and a negative one means that the step gives out energy. Single points in PySCF, in a triple-zeta basis with diffuse functions (quadruple zeta for CCSD(T)), on ωB97X-D3(BJ) structures, with a shared spin–orbit shift and, unless the value is vertical, zero-point energy. A member may never have been made. Each ion has the lowest form that any start reached. Other isomers weren't searched for, and may lie lower. Thresholds of attachment aren't checked against measurements."], "members": [{"member": "e⁻ + CFBr2I → CFBrI⁻ + Br (X = F)", "ωB97M-V": 0.04, "PBE0-D3(BJ)": 0.13, "r²SCAN-D4": -0.05, "B2GP-PLYP-D3(BJ)": 0.1, "CCSD(T)": 0.01}, {"member": "e⁻ + CClBr2I → CClBrI⁻ + Br (X = Cl)", "ωB97M-V": -0.05, "PBE0-D3(BJ)": 0.01, "r²SCAN-D4": -0.17, "B2GP-PLYP-D3(BJ)": 0.01, "CCSD(T)": -0.1}], "agreement": {"margin": 0.05, "all methods": {"on_each_member's_sign": {"agree": 0, "disagree": 0, "too_close_to_tell": 2}, "on_each_pair's_order": {"agree": 1, "disagree": 0}}, "PBE0-D3(BJ) against ωB97M-V": {"on_each_member's_sign": {"agree": 0, "disagree": 0, "too_close_to_tell": 2}, "on_each_pair's_order": {"agree": 1, "disagree": 0}, "mean_difference": 0.075, "mean_absolute_difference_as_percent_of_the_mean_size": null, "mean_absolute_difference_in_changes_between_members_as_percent_of_their_mean_size": 33.3}, "r²SCAN-D4 against ωB97M-V": {"on_each_member's_sign": {"agree": 0, "disagree": 0, "too_close_to_tell": 2}, "on_each_pair's_order": {"agree": 1, "disagree": 0}, "mean_difference": -0.105, "mean_absolute_difference_as_percent_of_the_mean_size": null, "mean_absolute_difference_in_changes_between_members_as_percent_of_their_mean_size": 33.3}, "B2GP-PLYP-D3(BJ) against ωB97M-V": {"on_each_member's_sign": {"agree": 0, "disagree": 0, "too_close_to_tell": 2}, "on_each_pair's_order": {"agree": 1, "disagree": 0}, "mean_difference": 0.06, "mean_absolute_difference_as_percent_of_the_mean_size": null, "mean_absolute_difference_in_changes_between_members_as_percent_of_their_mean_size": 0.0}, "CCSD(T) against ωB97M-V": {"on_each_member's_sign": {"agree": 0, "disagree": 0, "too_close_to_tell": 2}, "on_each_pair's_order": {"agree": 1, "disagree": 0}, "mean_difference": -0.04, "mean_absolute_difference_as_percent_of_the_mean_size": null, "mean_absolute_difference_in_changes_between_members_as_percent_of_their_mean_size": 22.2}}}]}